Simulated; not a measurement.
{"series": "As on Hf's site in different crystals", "what_changes": "the host, in order of its band gap", "about": "These values are gathered from the members' own records, and the series may have further members that aren't given here. A pair of members is compared in the methods that have both. The methods disagree on it if two put it in opposite orders, each by more than any stated margin, and it's otherwise too close to tell if one is within that margin. Signs are counted likewise. A percentage is null where the mean size is within the margin. Agreement between methods doesn't show that they're right.", "quantities": [{"quantity": "the donor level, at which it stops being positive, in eV below the conduction-band bottom", "methods_and_checks": ["Each member is one guest atom in a supercell at one k-point, corrected for the cell's size, and usually by a larger cell in r²SCAN, which in narrow gaps has four. With VASP its structures were searched for in PBEsol and relaxed in r²SCAN, with rVV10 where that is named. The hybrids HSE06 and DD-RSH-CAM, in our DFT code, start mainly from those and from each other's, and r²SCAN's levels are set against HSE06's band edges, so the three aren't independent. Spin–orbit coupling is left out. Where an element has several sites, members may be on different ones. A value that isn't settled is left out, and the members' own records have further doubts. On 104 measured levels r²SCAN was 14% of the gap off on average, which passed our mark. It missed on 3d metals on a site and in Ge. On 105 measured levels HSE06 was 13% of the gap off on average, which passed our mark. It missed on 3d metals on a site, on interstitials and in Ge. On 98 measured levels DD-RSH-CAM was 16% of the gap off on average, which passed our mark. It missed on 3d metals on a site, on interstitials, in Ge, on single acceptors, on interstitial hydrogen and on 3d metals. The tests of the method as it's run here weren't blind: the calculation, and our rules for which values count, were refined after results on those cases had been seen, though nothing was fitted to them. In earlier blind tests against measurement, all three passed our mark on hydrogen and missed it on single donors, and r²SCAN passed it on 3d metals and missed it on single acceptors. A level in the gap is never negative, so the tally of signs says nothing here."], "members": [{"member": "HfS2 (P-3m1)", "note": "None is counted, though there may be one, in each method."}, {"member": "HfZrO4 (Cmmm)", "note": "It is (+1/−1) in each method.", "r²SCAN": 2.64, "HSE06": 2.6, "DD-RSH-CAM": 3.0}, {"member": "HfZrO4 (P-1)", "note": "It is (+1/−1) in each method. It was also given starting structures that our other runs suggested, which other members may have lacked.", "r²SCAN": 3.1, "HSE06": 3.09, "DD-RSH-CAM": 3.46}, {"member": "HfZrO4 (P2_1)", "note": "It is (+1/−1) in each method. It was also given starting structures that our other runs suggested, which other members may have lacked.", "r²SCAN": 3.25, "HSE06": 3.18, "DD-RSH-CAM": 3.44}, {"member": "HfO2 (P2_1/c)", "note": "It is (+1/−1) in each method. It was also given starting structures that our other runs suggested, which other members may have lacked.", "r²SCAN": 3.51, "HSE06": 3.38, "DD-RSH-CAM": 3.76}, {"member": "HfO2 (Pca2_1)", "note": "It is (+1/−1) in each method. It was also given starting structures that our other runs suggested, which other members may have lacked.", "r²SCAN": 3.68, "HSE06": 3.54, "DD-RSH-CAM": 3.82}, {"member": "HfSiO4 (I4_1/amd)", "note": "It isn't settled in r²SCAN.", "HSE06": 5.31, "DD-RSH-CAM": 5.87}], "agreement": {"margin": 0.05, "all methods": {"on_each_member's_sign": {"agree": 6, "disagree": 0}, "on_each_pair's_order": {"agree": 14, "disagree": 0, "too_close_to_tell": 1}}, "DD-RSH-CAM against HSE06": {"on_each_member's_sign": {"agree": 6, "disagree": 0}, "on_each_pair's_order": {"agree": 14, "disagree": 0, "too_close_to_tell": 1}, "mean_difference": 0.375, "mean_absolute_difference_as_percent_of_the_mean_size": 10.7, "mean_absolute_difference_in_changes_between_members_as_percent_of_their_mean_size": 12.4}, "r²SCAN against HSE06": {"on_each_member's_sign": {"agree": 5, "disagree": 0}, "on_each_pair's_order": {"agree": 10, "disagree": 0}, "mean_difference": 0.078, "mean_absolute_difference_as_percent_of_the_mean_size": 2.5, "mean_absolute_difference_in_changes_between_members_as_percent_of_their_mean_size": 16.1}}}, {"quantity": "the acceptor level, at which it turns negative, in eV above the valence-band top", "methods_and_checks": ["Each member is one guest atom in a supercell at one k-point, corrected for the cell's size, and usually by a larger cell in r²SCAN, which in narrow gaps has four. With VASP its structures were searched for in PBEsol and relaxed in r²SCAN, with rVV10 where that is named. The hybrids HSE06 and DD-RSH-CAM, in our DFT code, start mainly from those and from each other's, and r²SCAN's levels are set against HSE06's band edges, so the three aren't independent. Spin–orbit coupling is left out. Where an element has several sites, members may be on different ones. A value that isn't settled is left out, and the members' own records have further doubts. On 104 measured levels r²SCAN was 14% of the gap off on average, which passed our mark. It missed on 3d metals on a site and in Ge. On 105 measured levels HSE06 was 13% of the gap off on average, which passed our mark. It missed on 3d metals on a site, on interstitials and in Ge. On 98 measured levels DD-RSH-CAM was 16% of the gap off on average, which passed our mark. It missed on 3d metals on a site, on interstitials, in Ge, on single acceptors, on interstitial hydrogen and on 3d metals. The tests of the method as it's run here weren't blind: the calculation, and our rules for which values count, were refined after results on those cases had been seen, though nothing was fitted to them. In earlier blind tests against measurement, all three passed our mark on hydrogen and missed it on single donors, and r²SCAN passed it on 3d metals and missed it on single acceptors. A level in the gap is never negative, so the tally of signs says nothing here."], "members": [{"member": "HfS2 (P-3m1)", "note": "It isn't settled in r²SCAN+rVV10.", "HSE06": 0.36, "DD-RSH-CAM": 0.52}, {"member": "HfZrO4 (Cmmm)", "note": "It is (+1/−1) in each method.", "r²SCAN": 2.65, "HSE06": 2.76, "DD-RSH-CAM": 3.52}, {"member": "HfZrO4 (P-1)", "note": "It is (+1/−1) in each method. It was also given starting structures that our other runs suggested, which other members may have lacked.", "r²SCAN": 2.28, "HSE06": 2.36, "DD-RSH-CAM": 3.06}, {"member": "HfZrO4 (P2_1)", "note": "It is (+1/−1) in each method. It was also given starting structures that our other runs suggested, which other members may have lacked.", "r²SCAN": 2.46, "HSE06": 2.55, "DD-RSH-CAM": 3.28}, {"member": "HfO2 (P2_1/c)", "note": "It is (+1/−1) in each method. It was also given starting structures that our other runs suggested, which other members may have lacked.", "r²SCAN": 2.18, "HSE06": 2.34, "DD-RSH-CAM": 3.08}, {"member": "HfO2 (Pca2_1)", "note": "It is (+1/−1) in each method. It was also given starting structures that our other runs suggested, which other members may have lacked.", "r²SCAN": 2.41, "HSE06": 2.55, "DD-RSH-CAM": 3.3}, {"member": "HfSiO4 (I4_1/amd)", "note": "It rests on a trapped carrier's orbital in r²SCAN.", "r²SCAN": 2.04, "HSE06": 1.99, "DD-RSH-CAM": 3.09}], "agreement": {"margin": 0.05, "all methods": {"on_each_member's_sign": {"agree": 7, "disagree": 0}, "on_each_pair's_order": {"agree": 17, "disagree": 0, "too_close_to_tell": 4}}, "DD-RSH-CAM against HSE06": {"on_each_member's_sign": {"agree": 7, "disagree": 0}, "on_each_pair's_order": {"agree": 17, "disagree": 0, "too_close_to_tell": 4}, "mean_difference": 0.706, "mean_absolute_difference_as_percent_of_the_mean_size": 33.1, "mean_absolute_difference_in_changes_between_members_as_percent_of_their_mean_size": 34.7}, "r²SCAN against HSE06": {"on_each_member's_sign": {"agree": 6, "disagree": 0}, "on_each_pair's_order": {"agree": 13, "disagree": 0, "too_close_to_tell": 2}, "mean_difference": -0.0883, "mean_absolute_difference_as_percent_of_the_mean_size": 4.3, "mean_absolute_difference_in_changes_between_members_as_percent_of_their_mean_size": 26.8}}}, {"quantity": "formation energy from the elements at 0 K, with the Fermi level in mid-gap, in eV", "methods_and_checks": ["The guest comes from its element at 0 K, and any atom that it replaces returns to its own, so no compound limits their chemical potentials. The Fermi level is in the middle of HSE06's gap, and each method has its own lowest charge there. The elements have r²SCAN's structures and magnetic orders in each method, but for weak moments and moves worth under 0.05 eV, and any change that r²SCAN found in a larger supercell is added in each. Unless it's noted otherwise, the r²SCAN and rev-vdW-DF2 values are VASP's, shifted by our DFT code's difference from it on single points in r²SCAN. The HSE06 value comes from the same code and supercells as its levels, with no dispersion forces. The rev-vdW-DF2 value comes from single points in VASP on r²SCAN's structures and spins, at each charge within 0.5 eV of the lowest in r²SCAN. HSE06's and rev-vdW-DF2's formation energies haven't been checked against measurements."], "members": [{"member": "HfS2 (P-3m1)", "note": "HSE06's value rests on elemental Hf, and a hybrid is poorly suited to a metal with partly filled d bands.", "r²SCAN+rVV10": 5.4, "HSE06": 5.47, "rev-vdW-DF2": 4.62}, {"member": "HfZrO4 (Cmmm)", "note": "The charge in mid-gap is +1 in r²SCAN, +1 in HSE06, −1 in rev-vdW-DF2. HSE06's value rests on elemental Hf, and a hybrid is poorly suited to a metal with partly filled d bands. The shift of VASP's values is 0.33 eV downwards.", "r²SCAN": 8.61, "HSE06": 8.48, "rev-vdW-DF2": 7.68}, {"member": "HfZrO4 (P-1)", "note": "HSE06's value rests on elemental Hf, and a hybrid is poorly suited to a metal with partly filled d bands. It was also given starting structures that our other runs suggested, which other members may have lacked.", "r²SCAN": 8.42, "HSE06": 8.24, "rev-vdW-DF2": 7.66}, {"member": "HfZrO4 (P2_1)", "note": "It was also given starting structures that our other runs suggested, which other members may have lacked.", "r²SCAN": 8.43, "rev-vdW-DF2": 7.61}, {"member": "HfO2 (P2_1/c)", "note": "HSE06's value rests on elemental Hf, and a hybrid is poorly suited to a metal with partly filled d bands. It was also given starting structures that our other runs suggested, which other members may have lacked.", "r²SCAN": 8.3, "HSE06": 8.14, "rev-vdW-DF2": 7.64}, {"member": "HfO2 (Pca2_1)", "note": "It was also given starting structures that our other runs suggested, which other members may have lacked.", "r²SCAN": 8.29, "rev-vdW-DF2": 7.57}, {"member": "HfSiO4 (I4_1/amd)", "note": "HSE06's value rests on elemental Hf, and a hybrid is poorly suited to a metal with partly filled d bands.", "r²SCAN": 9.69, "HSE06": 9.54, "rev-vdW-DF2": 8.59}], "agreement": {"margin": 0.1, "all methods": {"on_each_member's_sign": {"agree": 7, "disagree": 0}, "on_each_pair's_order": {"agree": 10, "disagree": 0, "too_close_to_tell": 9}}, "r²SCAN against rev-vdW-DF2": {"on_each_member's_sign": {"agree": 6, "disagree": 0}, "on_each_pair's_order": {"agree": 6, "disagree": 0, "too_close_to_tell": 9}, "mean_difference": 0.832, "mean_absolute_difference_as_percent_of_the_mean_size": 10.7, "mean_absolute_difference_in_changes_between_members_as_percent_of_their_mean_size": 54.2}, "HSE06 against rev-vdW-DF2": {"on_each_member's_sign": {"agree": 5, "disagree": 0}, "on_each_pair's_order": {"agree": 7, "disagree": 0, "too_close_to_tell": 3}, "mean_difference": 0.736, "mean_absolute_difference_as_percent_of_the_mean_size": 10.2, "mean_absolute_difference_in_changes_between_members_as_percent_of_their_mean_size": 14.7}}}]}